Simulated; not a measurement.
{"formula": "Sr4V3O10", "space_group": "Immm", "property": "pair of antisites", "of": {"defect": "Sr and V on each other's sites", "charge": 0}, "method": {"name": "r²SCAN+U (U = 1 eV on V) supercell, relaxed in a fixed cell", "program": "dft", "known_error": "It wasn't checked against measurement; in seven tests a larger cell changed it by up to 0.34 eV, and may change it by more where the two atoms aren't neighbours or leave their sites."}, "notes": ["An element's sites are numbered in the order in which the structure lists them.", "The remaining notes are on the crystal's structure and ground state.", "r²SCAN+U can choose the wrong magnetic order, or give one to a crystal that really has none.", "A U can give moments to a compound with one d electron that really has none, as it does the metal SrVO₃, and VO₂, whose ions really pair.", "With a U, an order of the d orbitals can distort a crystal far more than it really does."], "caution": "The crystal's structure or ground state is in some doubt; see the notes after the results.", "values": {"energy_to_exchange_two_nearby_atoms_eV": null}, "structure": {"cell": {"a": 3.845, "b": 3.898, "c": 27.655}, "sites": [["Sr", "4i", 0, 0, 0.2988], ["Sr", "4i", 0, 0, 0.4306], ["V", "2a", 0, 0, 0], ["V", "4i", 0, 0, 0.1389], ["O", "2b", 0, 0.5, 0.5], ["O", "2d", 0.5, 0, 0.5], ["O", "4i", 0, 0, 0.0718], ["O", "4i", 0, 0, 0.2078], ["O", "4j", 0.5, 0, 0.1389], ["O", "4j", 0.5, 0, 0.3609]], "relaxed_in": "r²SCAN+U (U = 1 eV on V)", "starting_structure": "a calculated one from the Materials Project"}, "ground_state": {"method": "r²SCAN+U", "program": "dft", "energy_above_hull_meV_per_atom": 10, "magnetic_order": "antiferromagnetic"}, "notes_on_the_results": {"notes": ["Its energy isn't settled. The crystal itself has a lower form, into which the defect lets it relax. With both atoms back on their own sites, the supercell of 102 atoms relaxes to 9 meV per atom under the crystal, or 0.91 eV in all. There O has moved furthest, by 0.17 Å, and to within 0.1 Å the space group is P1. In a metal, so small a gain may come from the sampling of k-points. In a supercell of 102 atoms that repeats every 8.7 Å, the calculation gave 4.52 eV for the exchange of Sr1–V2 (3.23 Å). The swap is set against the supercell relaxed without it, which lies 0.91 eV under the undistorted crystal. A lone swap's energy in this crystal may be very different, so nothing here counts as a value. A learned potential (PET-OMat) gave DFT its first guess.", "The remaining notes are on the crystal's structure and ground state.", "The crystal's structure is within 0.1 Å of space group I4/mmm.", "The crystal's relaxation began in space group I4/mmm with 17 atoms in the primitive cell, and didn't keep that symmetry.", "The crystal comes out as a metal with its U, which suits insulators: a U favours moments, and an order of charges or orbitals that would open a gap can be missed."]}, "run_times": {"this_property": ["The learned potential PET-OMat, relaxations of a supercell with an antisite pair (102 atoms, 4 defect positions): 2.8 min on 16 vCPUs (AMD EPYC).", "r²SCAN+U relaxation in a fixed cell, 6 runs (102 atoms, 12 k-points, spin-polarised): from 36 min (7 steps) to 3.3 h (35 steps) on 16 vCPUs (AMD EPYC), summing to 13 h.", "r²SCAN+U relaxation in a fixed cell (102 atoms, 12 k-points, spin-polarised, 17 steps): 4.8 h on 32 vCPUs (AMD EPYC).", "r²SCAN+U single point, 3 runs (spin-polarised): from 26 s (34 atoms, 36 k-points) to 12 min (102 atoms, 12 k-points) on 16 vCPUs (AMD EPYC), summing to 24 min.", "r²SCAN+U single point, 3 runs (spin-polarised): from 2.0 min (34 atoms, 420 k-points) to 2.1 h (102 atoms, 140 k-points) on 32 vCPUs, summing to 3.7 h.", "r²SCAN+U relaxation in a fixed cell, with its SCF unconverged (102 atoms, 12 k-points, spin-polarised, 1 step): 45 min on 16 vCPUs (AMD EPYC).", "Together these used 492 vCPU-hours.", "Its runs, timed or not, include those on the perfect crystal."]}}